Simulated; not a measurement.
{"material": "KTa₀.₂₅Nb₀.₇₅O₃/BaGeO₃ on SrTiO₃(001)", "family": "junctions of perovskite oxides", "design": {"substrate": "SrTiO3", "face": "001", "first": "KTa0.25Nb0.75O3", "second": "BaGeO3"}, "method": "PAW at 520 eV. Each layer is relaxed in r²SCAN as a strained bulk crystal. Its band edges are those of a dielectric-dependent hybrid, which is PBE0 with its share of exact exchange set once to the inverse of the layer's electronic permittivity in r²SCAN. r²SCAN adds the shifts from a finer k-mesh and from spin–orbit coupling. The potentials at the atoms of an r²SCAN superlattice line up the two layers, whose middles are held while the interfaces relax, and the barriers are the mean of its two interfaces'.", "check_against_measurements": {"summary": "The barrier for holes was compared with five measured junctions (Schafranek et al., 2011; Treske et al., 2015; Baniecki et al., 2017; Kim et al., 2019; Hoffmann et al., 2026), which are too few for a verdict. Two of the five are photoemission values that their authors think 0.3 and 0.4 eV too small, and two more junctions were left out since laboratories disagree. Its mean error was 0.58 eV in a value, more than the measured values' mean size of 0.34 eV, and 0.43 eV in a change between two junctions, which beats predicting no change (0.73 eV) only through one of the five. Two barriers calculated as 1.1 eV were measured as 0.16 and 0.30 eV, and one calculated as −0.54 eV as 0.15 eV. HSE06, which hadn't been chosen beforehand, did better on the same five, with 0.37 eV in a value and 0.16 eV in a change. The barrier for electrons did worse than predicting no change, with a mean error of 1.2 eV on six junctions, whose values were derived from valence offsets and gaps, or from tunnelling fits that their authors call underestimates (Kim et al., 2017 and 2019; Cho et al., 2021). Alloys and the gaps are unchecked.", "properties": {"barrier for holes": {"bar": "missed, with too few cases, an error in a change of 0.43 eV, against a bar of 0.35 and 0.73 for predicting no change, and an error in a value of 0.58 eV, against a bar of 0.17", "least_change_taken_as_resolved": "0.75 eV"}}, "failed": {"barrier for electrons": "an error in a change of 0.83 eV, against a bar of 0.13 and 0.27 for predicting no change"}}, "no_result": "A layer has next to no gap in r²SCAN, so it has no permittivity to set the hybrid by.", "run_times": ["r²SCAN relaxation of a strained layer in the DFT code, 4 runs (20 atoms): 26 to 46 s each on 16 vCPUs (AMD EPYC, Intel Xeon).", "r²SCAN bands and permittivity of a strained layer in the DFT code (20 atoms): 78 s on 16 vCPUs (Intel Xeon).", "r²SCAN bands and permittivity of a strained layer in the DFT code, with no result: 12 s on 16 vCPUs (Intel Xeon).", "r²SCAN relaxation of the superlattice (120 atoms): 415 s on 16 vCPUs (Intel Xeon)."]}